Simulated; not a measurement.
{"formula": "SrYCuTe2Se", "space_group": "Cmcm", "property": "Seebeck coefficient against doping and temperature", "of": {"carriers": "holes"}, "method": {"name": "Boltzmann equation at a constant relaxation time, on HSE06's bands with spin–orbit coupling, as our own script fitted them to its levels and r²SCAN's", "program": "The DFT code and BoltzTraP2 26.3.1", "known_error": "In our tests on 16 doped crystals with gaps under 1 eV in r²SCAN, it missed 66 measured coefficients by 20 μV/K in the median, and nine in ten by under 70. Our checks add no k-points between the lines that a note describes, so a value can occasionally be off by several times what they show, above all where many bands cross near an edge, as in a supercell."}, "notes": ["Each mass is that of one parabolic band with as many holes and the same conductivity or Seebeck coefficient.", "The values without an axis are for grains of all orientations side by side.", "While one sign of carrier conducts, the coefficient depends on how the relaxation time changes with energy, and not on its length. The second set of values has scattering in proportion to the density of states, which in doped crystals missed measurements by more, nearly always falling short, and sometimes had the wrong sign.", "Doping only moves the Fermi level in the static crystal's bands, which is crude at 10²¹ per cm³. Phonon drag and polarons are left out, and whether the crystal can be so doped or so heated isn't calculated.", "The remaining notes are on the crystal's structure and ground state.", "r²SCAN+rVV10 puts Cu's and Ag's filled d levels too high, so such a compound's gap is typically 0.6 to 1.1 eV too narrow, and can close.", "With spin–orbit coupling a gap in r²SCAN+rVV10 is usually too narrow, so it needn't be nearer the real one than the gap without."], "structure": {"cell": {"a": 4.257, "b": 14.279, "c": 10.74}, "sites": [["Sr", "4c", 0, 0.2684, 0.25], ["Y", "4a", 0, 0, 0], ["Cu", "4c", 0, 0.5256, 0.25], ["Te", "8f", 0, 0.3551, 0.5647], ["Se", "4c", 0, 0.9302, 0.25]], "relaxed_in": "r²SCAN+rVV10", "starting_structure": "a calculated one from the Open Quantum Materials Database"}, "values": {"net_doping_per_cm3": [1e+18, 1e+19, 1e+20, 1e+21], "seebeck_coefficient_microvolt_per_K": {"300 K": [386, 207, 101, 26], "600 K": [528, 336, 173, 54], "900 K": [598, 407, 224, 79]}, "seebeck_coefficient_with_scattering_by_density_of_states_microvolt_per_K": {"300 K": [304, 123, 40, 2], "600 K": [421, 230, 90, 14], "900 K": [493, 304, 137, 25]}, "seebeck_coefficient_by_axis_microvolt_per_K": {"a": {"300 K": [381, 202, 98, 29], "600 K": [525, 333, 175, 57], "900 K": [600, 409, 228, 83]}, "b": {"300 K": [409, 231, 114, 22], "600 K": [552, 358, 185, 48], "900 K": [612, 419, 231, 74]}, "c": {"300 K": [372, 193, 89, 27], "600 K": [502, 310, 147, 55], "900 K": [568, 377, 196, 84]}}, "conductivity_over_relaxation_time_1e18_per_ohm_m_s": {"300 K": [0.062, 0.57, 4.6, 35], "600 K": [0.049, 0.48, 4.4, 34], "900 K": [0.044, 0.44, 4.1, 32]}, "conductivity_over_relaxation_time_by_axis_1e18_per_ohm_m_s": {"a": {"300 K": [0.092, 0.85, 6.3, 53], "600 K": [0.071, 0.69, 6.2, 52], "900 K": [0.063, 0.62, 5.9, 49]}, "b": {"300 K": [0.047, 0.46, 4.6, 38], "600 K": [0.046, 0.46, 4.6, 37], "900 K": [0.045, 0.44, 4.4, 35]}, "c": {"300 K": [0.045, 0.41, 2.8, 12], "600 K": [0.031, 0.3, 2.5, 12], "900 K": [0.024, 0.24, 2.1, 12]}}, "undoped_seebeck_coefficient_microvolt_per_K": {"600 K": -89, "900 K": -83}, "undoped_seebeck_coefficient_with_scattering_by_density_of_states_microvolt_per_K": {"600 K": -180, "900 K": -238}, "undoped_seebeck_coefficient_by_axis_microvolt_per_K": {"a": {"600 K": -158, "900 K": -141}, "b": {"600 K": 0, "900 K": 24}, "c": {"600 K": null, "900 K": -96}}, "undoped_conductivity_over_relaxation_time_1e18_per_ohm_m_s": {"600 K": 6.8e-05, "900 K": 0.0047}, "undoped_conductivity_over_relaxation_time_by_axis_1e18_per_ohm_m_s": {"a": {"600 K": 0.0001, "900 K": 0.0072}, "b": {"600 K": 5.9e-05, "900 K": 0.0042}, "c": {"600 K": 4.1e-05, "900 K": 0.0026}}, "undoped_carriers_of_each_sign_per_cm3": {"600 K": 630000000000000.0, "900 K": 4.6e+16}, "fermi_level_below_the_valence_band_top_eV": {"300 K": [-0.05, 0.02, 0.13, 0.41], "600 K": [-0.17, -0.05, 0.1, 0.4], "900 K": [-0.32, -0.14, 0.06, 0.38]}, "conductivity_mass_in_electron_masses": {"300 K": [0.46, 0.49, 0.61, 0.82], "600 K": [0.57, 0.58, 0.64, 0.84], "900 K": [0.64, 0.65, 0.68, 0.88]}, "seebeck_mass_in_electron_masses": {"300 K": [0.43, 0.48, 0.79, 0.87], "600 K": [0.66, 0.68, 0.81, 0.9], "900 K": [0.78, 0.79, 0.84, 0.92]}, "highest_power_factor_over_relaxation_time_1e10_W_per_m_K2_s": {"300 K": 5.0, "600 K": 15, "900 K": 25}, "doping_at_that_power_factor_per_cm3": {"300 K": 2e+20, "600 K": 2e+20, "900 K": 3e+20}, "seebeck_coefficient_at_that_power_factor_microvolt_per_K": {"300 K": 81, "600 K": 123, "900 K": 142}, "with_a_coefficient_of_at_least_100_microvolt_per_K": {"highest_power_factor_over_relaxation_time_1e10_W_per_m_K2_s": {"300 K": 4.8}, "doping_at_that_power_factor_per_cm3": {"300 K": 1e+20}, "seebeck_coefficient_at_that_power_factor_microvolt_per_K": {"300 K": 100}}, "gap_of_these_bands_eV": 1.1}, "ground_state": {"method": "r²SCAN+rVV10", "program": "dft", "energy_above_hull_meV_per_atom": 8, "magnetic_order": "none"}, "notes_on_the_results": {"notes": ["The bands are r²SCAN's, corrected by a fit to HSE06's own levels at 36 k-points. Near the edges the fit misses a point that is left out of it by about 7 meV, on average.", "The bands have a gap of 1.10 eV, against a gap of 0.75 eV in r²SCAN with spin–orbit coupling.", "Within 0.3 eV of their top, the valence bands have maxima at Γ (one valley) and at Γ (one valley, 0.10 eV lower).", "The sums count the calculated bands' states within 1.2 eV of the band edges, with BoltzTraP2's limit on the Fermi function's argument (fd._FD_XMAX) set to 60. For the second set, our script finds the mean squared velocity at each energy in bins of 0.005 meV, on up to eight randomly shifted k-meshes.", "BoltzTraP2 interpolated the bands from 339 k-points that symmetry leaves distinct, and misses further points near the edges by about 1 meV. The crystal's lattice planes lie up to 10.7 Å apart, so each k-point near a band edge was put on a line of 12 across the zone, at right angles to those planes. As a check, the sums were repeated with lines of half as many, and with a Fourier series that is smoother from one line to the next, each time with other random shifts. That changes the given tables of Seebeck coefficients and conductivities by 4% or less, with a coefficient's size taken as at least 86 μV/K and at most 500. Any that it changes by over 5%, or doesn't give, is null, as is an axis's coefficient wherever its conductivity is. So is any mass or power factor that rests on one, or itself changes by over 10%, or whose best doping isn't settled.", "The undoped values hang on the gap, and the coefficient above all on the assumption that electrons and holes have the same relaxation time. At 600 and 900 K they hold only for a perfect crystal, since a real one's defects can outnumber so few carriers. At 300 K so few carriers cross the gap that they aren't given.", "The highest power factor is sought among the dopings of 10¹⁷ to 10²¹ per cm³ that give the coefficient the carriers' own sign, and leave the Fermi level within 0.5 eV of the gap. At 300 K its coefficient is under 100 μV/K in size, so the carriers' own conduction of heat would leave a poor thermoelectric."]}, "run_times": {"this_property": ["r²SCAN single point, 2 runs (12 atoms): 12 s (48 k-points) and 23 s (144 k-points) on 4 vCPUs (AMD EPYC).", "r²SCAN single point with band energies (12 atoms, 80 k-points, bands at 99 k-points): 15 s on 16 vCPUs (AMD EPYC).", "r²SCAN single point with band energies (12 atoms, 80 k-points, bands at 8 k-points): 18 s on 4 vCPUs (AMD EPYC).", "r²SCAN+SOC single point with band energies, 5 runs (12 atoms, 81 k-points): from 24 s (bands at 6 k-points) to 84 s (bands at 83 k-points) on 16 vCPUs (Intel Xeon), summing to 4.0 min.", "Gaussian-process model of a hybrid's correction to the bands, 3 runs: 1 s each on 4 vCPUs (Intel Xeon), summing to 3 s.", "HSE06+SOC single point with band energies, 3 runs (12 atoms, 12 k-points, light settings): from 69 s to 1.9 min (both of those: bands at 9 k-points) on 32 vCPUs (Intel Xeon), summing to 4.7 min.", "r²SCAN+SOC single point with band energies, 2 runs (12 atoms, 81 k-points, bands at 88 k-points): 1.9 to 2.0 min each on 16 vCPUs (Intel Xeon).", "BoltzTraP2, band interpolation and Boltzmann transport, 3 runs (12 atoms, 6 bands): from 7 s to 9 s (both of those: 339 irreducible k-points) on 4 vCPUs (AMD EPYC), summing to 25 s.", "BoltzTraP2, band interpolation and search for valleys (12 atoms, 6 bands, 169 irreducible k-points): 4 s on 4 vCPUs (AMD EPYC).", "Together these used 4.8 vCPU-hours."]}}